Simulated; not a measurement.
{"reaction": "Y(dmap)3 → Y(dmap)2 + dmap", "what": "Loss of dmap from tris(1-dimethylamino-2-propoxo)yttrium as a radical, in the gas", "ligands": {"dmap": "1-dimethylamino-2-propoxo"}, "about": "Each species is calculated as one uncharged molecule in vacuum, in its lowest form found, whatever its form in a real solid, liquid or vapour. Molecules are chosen to fill series, and some have never been made.", "series": ["Loss of dmap from M(dmap)3 as a radical, in the gas", "Loss of X from YX3 as a radical, in the gas"], "method": {"program": "The DFT code, in Gaussian basis sets, with all electrons and scalar relativity (X2C).", "structures": "Shapes, conformers and spins were searched with the learned potential OrbMol-v2. The lowest few of each spin were then relaxed in PBE0-D3(BJ), which also gave the harmonic vibrations. That used x2c-TZVPPall on C and H, and the energies' basis on other atoms.", "energies": "Single points on those structures, each with a search for lower electronic states, in x2c-TZVPPall (quadruple zeta from K on) with added diffuse functions, and with no counterpoise correction. Open shells are unrestricted, and so is a singlet where that lowers it. Each species has the spin that is lowest in ωB97M-V, which is the main method. ωB97M(2) is a double hybrid. Its second-order term can fail badly for a partly filled d shell, above all in the first row.", "thermal_terms": "An ideal gas at 1 bar, of rigid rotors with PBE0-D3(BJ)'s unscaled harmonic vibrations. The entropy of modes under about 100 cm⁻¹ is damped by Grimme's formula. Only one conformer counts, so entropies and free energies of floppy molecules are rough. All the methods share these terms, and the spin–orbit shift.", "charges_and_bond_orders": "Intrinsic charges and spin populations come from the DFT code's own form of intrinsic atomic orbitals, and bond orders are Wiberg–Mayer indices in similar orbitals.", "spin_orbit_coupling": "Its shift is that of self-consistent two-component PBE0, in a triple-zeta basis with spin–orbit core potentials on heavy atoms. A light degenerate radical has its first-order lowering instead, and a free F, Cl or Br atom has its hydride's shift plus that lowering (an atom's from the DFT code's built-in PBE atom)."}, "check_against_measurements": "This reaction counts as unchecked, as the check had too few cases like it. On 30 measured transition metals' bond enthalpies (nearly all to F, Cl or methyl, and none of them to Zr or Hf), ωB97M-V is off by a mean of 18 kJ/mol (4.8%), and passes the marks that were set beforehand.", "check_of_the_search": "Of 139 random reactions that were searched again, with 2.5 times the effort and other random starts, 0 of 263 species and 2 of 32 saddles came out over 4 kJ/mol lower. The largest fall in a barrier was 41 kJ/mol (13%). The reaction enthalpies moved by a mean of 0.1 kJ/mol (0.04%). That leaves out 1 whose repeat hadn't ended.", "doubts": ["Some of these results are doubtful; see the notes after them."], "products_less_reactants": {"enthalpy_at_298_K_kJ_per_mol": {"ωB97M-V": 553.4, "PBE0-D3(BJ)": 504.4, "r²SCAN-D4": 489.4, "ωB97M(2)": 539.0}, "agreement": "The 4 values agree on its sign. They span 64 kJ/mol, or 12% of ωB97M-V's.", "its_parts_kJ_per_mol": {"ωB97M-V electronic energy": 562.9, "spin–orbit shift": -0.1, "PBE0-D3(BJ) zero-point energy": -10.4, "heating to 298 K": 0.9}, "PBE0-D3(BJ)_entropy_at_298_K_J_per_mol_K": 222, "ωB97M-V_Gibbs_energy_at_1_bar_kJ_per_mol": {"298 K": 487, "500 K": 440, "700 K": 393}, "D3(BJ)_dispersion's_part_of_PBE0's_value_kJ_per_mol": 34.0}, "the_broken_bond_in_PBE0-D3(BJ)": {"ligand": "dmap", "binds": "by 2 of its 2 possible donor atoms", "distances_Å": {"Y–O": 2.124, "Y–N": 2.67}, "sum_of_those_bonds'_orders": 0.9, "ligand's_intrinsic_charge_e": -0.44, "ligand's_Bader_charge_e": -0.75, "electronic_energy_to_part_the_unrelaxed_fragments_kJ_per_mol": 558, "their_relaxation_afterwards_kJ_per_mol": {"the rest": -9, "the ligand": -35}}, "ceilings_on_the_rate": {"method": "A rough ceiling, as no path was searched: the equilibrium constant, times the rate at which the two products would rejoin if every collision of hard spheres 5 Å across did so, and at most kT/h. A barrier to rejoining, a change of spin or the need to line up makes the real rate lower, perhaps by powers of ten. It's the forward rate alone, in the high-pressure limit, so a small molecule at a reactor's pressure can be far slower, and a surface far faster. The rates aren't checked against measurements, and an error of 10 kJ/mol changes one 8-fold at 300 °C. The methods share their entropies, whose error can be tenfold too, and isn't in the spread.", "200 °C": {"log10_of_the_rate_per_s": {"ωB97M-V": -39.6, "PBE0-D3(BJ)": -34.2, "r²SCAN-D4": -32.6, "ωB97M(2)": -38.0}, "spread_across_methods_in_powers_of_ten": 7.1, "in_ωB97M-V": {"set_by": "the products' parting", "ΔH_kJ_per_mol": 552, "log10_of_the_prefactor_of_exp(−ΔH/RT)_per_s": 21.3}}, "300 °C": {"log10_of_the_rate_per_s": {"ωB97M-V": -29.0, "PBE0-D3(BJ)": -24.5, "r²SCAN-D4": -23.1, "ωB97M(2)": -27.6}, "spread_across_methods_in_powers_of_ten": 5.8, "in_ωB97M-V": {"set_by": "the products' parting", "ΔH_kJ_per_mol": 551, "log10_of_the_prefactor_of_exp(−ΔH/RT)_per_s": 21.2}}, "400 °C": {"log10_of_the_rate_per_s": {"ωB97M-V": -21.4, "PBE0-D3(BJ)": -17.6, "r²SCAN-D4": -16.5, "ωB97M(2)": -20.3}, "spread_across_methods_in_powers_of_ten": 5.0, "in_ωB97M-V": {"set_by": "the products' parting", "ΔH_kJ_per_mol": 550, "log10_of_the_prefactor_of_exp(−ΔH/RT)_per_s": 21.2}}}, "species": [{"species": "Y(dmap)3", "name": "tris(1-dimethylamino-2-propoxo)yttrium", "formula": "C15H36N3O3Y", "spin": "singlet", "starts_relaxed": {"by the learned potential": 32, "by DFT, until clearly higher": 2}, "in_PBE0-D3(BJ)": {"bonds_to_the_centre": [{"ligand": "dmap", "count": 1, "binds": "by 2 of its 2 possible donor atoms", "distances_Å": {"Y–O": 2.124, "Y–N": 2.67}, "sum_of_those_bonds'_orders": 0.9, "ligand's_intrinsic_charge_e": -0.44}, {"ligand": "dmap", "count": 1, "binds": "by 2 of its 2 possible donor atoms", "distances_Å": {"Y–O": 2.143, "Y–N": 2.513}, "sum_of_those_bonds'_orders": 0.93, "ligand's_intrinsic_charge_e": -0.43}, {"ligand": "dmap", "count": 1, "binds": "by 2 of its 2 possible donor atoms", "distances_Å": {"Y–O": 2.119, "Y–N": 2.61}, "sum_of_those_bonds'_orders": 0.94, "ligand's_intrinsic_charge_e": -0.42}], "angles_degrees": {"N–Y–N": [92, 120, 138], "N–Y–O": [68, 70, 71, 86, 88, 132, 150], "O–Y–O": [107, 114, 132]}, "centre's_charge_e": {"intrinsic": 1.29, "Bader": 2.21}, "dipole_moment_D": 3.08, "highest_filled_level_eV": -6.28, "orbital_gap_eV": 5.95, "zero_point_energy_kJ_per_mol": 1356.0, "entropy_at_298_K_J_per_mol_K": 747, "strongest_harmonic_infrared_bands_[cm⁻¹,km/mol]": [[968, 179], [1185, 308], [2988, 217], [2994, 272], [3108, 174]], "atoms_Å": "Y 0.000 0.000 0.000; O 0.608 1.956 -0.563; C 1.772 2.643 -0.316; C 1.516 4.111 -0.011; C 2.511 1.992 0.854; N 2.508 0.530 0.749; C 3.252 0.082 -0.424; C 3.107 -0.057 1.934; H 2.440 2.610 -1.198; H 0.862 4.201 0.859; H 2.445 4.654 0.187; H 1.015 4.579 -0.859; H 3.543 2.372 0.936; H 1.988 2.252 1.781; H 2.824 0.517 -1.325; H 3.180 -1.003 -0.499; H 4.308 0.382 -0.363; H 3.078 -1.144 1.860; H 4.155 0.254 2.053; H 2.561 0.256 2.825; O 0.731 -1.940 -0.543; C 0.411 -2.602 -1.710; C 0.026 -4.050 -1.454; C -0.743 -1.881 -2.415; N -0.545 -0.430 -2.415; C 0.567 -0.036 -3.268; C -1.757 0.271 -2.822; H 1.278 -2.616 -2.398; H -0.222 -4.577 -2.380; H 0.853 -4.572 -0.971; H -0.840 -4.094 -0.787; H -1.664 -2.074 -1.856; H -0.887 -2.255 -3.441; H 0.725 1.038 -3.173; H 0.369 -0.283 -4.321; H 1.476 -0.551 -2.961; H -2.564 0.025 -2.134; H -1.582 1.347 -2.770; H -2.046 0.008 -3.849; O -2.085 0.080 0.367; C -2.782 -0.622 1.323; C -3.987 -1.344 0.739; C -1.852 -1.634 1.988; N -0.548 -1.049 2.326; C 0.336 -2.112 2.787; C -0.685 -0.017 3.345; H -3.165 0.063 2.103; H -3.663 -2.052 -0.029; H -4.547 -1.891 1.502; H -4.656 -0.620 0.272; H -2.312 -2.076 2.887; H -1.657 -2.444 1.278; H 0.531 -2.797 1.961; H -0.109 -2.666 3.627; H 1.282 -1.692 3.123; H -1.145 -0.411 4.263; H 0.298 0.380 3.601; H -1.303 0.799 2.970"}}, {"species": "Y(dmap)2", "name": "bis(1-dimethylamino-2-propoxo)yttrium", "formula": "C10H24N2O2Y", "spin": "doublet", "⟨S²⟩_in_ωB97M-V": 0.75, "starts_relaxed": {"by the learned potential": 32, "by DFT, until clearly higher": 3}, "in_PBE0-D3(BJ)": {"bonds_to_the_centre": [{"ligand": "dmap", "count": 2, "binds": "by 2 of its 2 possible donor atoms", "distances_Å": {"Y–O": 2.077, "Y–N": 2.511}, "sum_of_those_bonds'_orders": 1.07, "ligand's_intrinsic_charge_e": -0.39}], "angles_degrees": {"N–Y–N": [144], "N–Y–O": [72, 89], "O–Y–O": [113]}, "centre's_charge_e": {"intrinsic": 0.78, "Bader": 1.46}, "centre's_intrinsic_spin_population": 0.89, "dipole_moment_D": 3.58, "highest_filled_level_eV": -2.81, "orbital_gap_eV": 2.3, "zero_point_energy_kJ_per_mol": 904.0, "entropy_at_298_K_J_per_mol_K": 585, "strongest_harmonic_infrared_bands_[cm⁻¹,km/mol]": [[967, 105], [1126, 112], [1180, 241], [1500, 161], [3002, 348]], "atoms_Å": "Y 0.000 0.000 0.000; O 0.827 -0.130 -1.900; C 1.688 0.793 -2.474; C 1.238 1.194 -3.868; C 1.772 2.029 -1.576; N 1.878 1.659 -0.160; C 3.149 1.002 0.128; C 1.707 2.832 0.691; H 2.696 0.356 -2.565; H 1.192 0.314 -4.509; H 0.240 1.639 -3.826; H 1.921 1.917 -4.322; H 0.844 2.600 -1.684; H 2.608 2.683 -1.867; H 3.245 0.091 -0.461; H 3.997 1.663 -0.100; H 3.188 0.731 1.184; H 2.486 3.582 0.499; H 1.764 2.534 1.739; H 0.725 3.268 0.510; O -1.317 1.590 0.218; C -2.535 1.727 -0.430; C -2.681 3.095 -1.073; C -2.667 0.634 -1.492; N -2.210 -0.666 -0.985; C -3.090 -1.171 0.064; C -2.107 -1.633 -2.073; H -3.358 1.614 0.296; H -1.885 3.250 -1.807; H -2.599 3.871 -0.312; H -3.644 3.205 -1.577; H -2.018 0.889 -2.336; H -3.698 0.559 -1.869; H -2.714 -2.129 0.424; H -4.114 -1.309 -0.311; H -3.113 -0.477 0.903; H -1.742 -2.584 -1.682; H -3.082 -1.803 -2.550; H -1.395 -1.269 -2.813"}}, {"species": "dmap", "name": "1-dimethylamino-2-propoxyl radical", "formula": "C5H12NO", "smiles": "C[C@H]([O])CN(C)C", "spin": "doublet", "⟨S²⟩_in_ωB97M-V": 0.758}], "notes_on_the_results": {"doubts": ["Without the double hybrid the functionals' values of the reaction energy still span 64 kJ/mol, and no CCSD(T) decides between them."]}, "run_times": ["search over shapes, conformers and spins, with the learned potential OrbMol-v2, 3 runs (19 to 58 atoms): 47 to 980 s each on 4 vCPUs (AMD EPYC).", "PBE0-D3(BJ) relaxations and vibrations, in the DFT code (58 atoms): 998 s on 32 vCPUs (AMD EPYC).", "single points in four functionals, with PBE0's charges and bond orders, in the DFT code (58 atoms): 509 s on 32 vCPUs (AMD EPYC).", "PBE0-D3(BJ) relaxations and vibrations, in the DFT code (39 atoms): 2,158 s on 16 vCPUs (AMD EPYC).", "single points in four functionals, with PBE0's charges and bond orders, in the DFT code (39 atoms): 682 s on 16 vCPUs (AMD EPYC).", "PBE0-D3(BJ) relaxations and vibrations, in the DFT code (19 atoms): 68 s on 8 vCPUs (AMD EPYC).", "single points in four functionals, with PBE0's charges and bond orders, in the DFT code (19 atoms): 81 s on 8 vCPUs (AMD EPYC).", "PBE0 single points without and with spin–orbit coupling, in the DFT code, 2 runs (39 to 58 atoms): 102 to 350 s each on 16 vCPUs (AMD EPYC).", "PBE0 single points without and with spin–orbit coupling, in the DFT code (19 atoms): 89 s on 4 vCPUs (AMD EPYC).", "PBE0-D3(BJ) single points of the two unrelaxed fragments, in the DFT code (39 atoms): 61 s on 16 vCPUs (AMD EPYC)."]}